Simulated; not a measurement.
{"formula": "Ni3Bi2", "space_group": "P-3m1", "property": "relaxed structure and formation energy", "method": {"name": "r²SCAN+rVV10", "program": "dft", "known_error": "On layered crystals in our tests, it missed measured formation enthalpies by 0.08 eV per atom and volumes by 1.9% on average. Its competing phases and elements may have used any of our builds. Put on one zero, their energies agreed within 0.13 meV per atom in nine of ten, but about one magnetic run in fifty ended in another state."}, "notes": ["The hull is built from a list of measured and predicted phases of these elements, in the same method. Most of those were relaxed by a learned potential and then loosely by DFT, which in a few left the potential's cell as it was.", "In our tests the cohesive energies of 22 transition metals missed by 0.4 eV per atom on average, and a compound carries its elements' errors in proportion.", "Without spin–orbit coupling, which lowers free atoms of Tl, Pb, Bi and Po, the cohesive energy is too high.", "The states at the Fermi level are averaged over about 0.1 eV.", "A label such as Ni1 counts that element's sites, in the structure's order.", "The formation energy is relative to ferromagnetic fcc Ni and rhombohedral Bi.", "Our list of phases has no other structure of this formula, so none was compared."], "values": {"formation_energy_eV_per_atom": 0.08, "energy_above_hull_meV_per_atom": 82, "cohesive_energy_eV_per_atom": 3.88, "band_gap_eV": 0.0, "states_at_fermi_level_per_eV_per_atom": 0.83, "unenhanced_sommerfeld_coefficient_mJ_per_K2_per_mol_of_atoms": 1.95, "density_g_per_cm3": 10.4, "volume_Å3_per_atom": 18.98, "magnetic_order": "none", "formation_energy_with_spin_orbit_eV_per_atom": 0.126, "band_gap_with_spin_orbit_eV": 0.0, "states_at_fermi_level_with_spin_orbit_per_eV_per_atom": 0.9, "dimensions_of_bonding": 2, "is_polar": false, "nearest_neighbours_Å": {"Ni–Ni": 2.42, "Ni–Bi": 2.62}, "neighbours": {"Ni1": "6 Ni at 2.42 Å and 6 Bi at 3.01 Å", "Ni2": "6 Ni (3 at 2.42 and 3 at 2.71 Å) and 4 Bi (3 at 2.62 and 1 at 2.64 Å)", "Bi": "7 Ni (3 at 2.62, 1 at 2.64 and 3 at 3.01 Å)"}, "shortest_distances_of_other_pairs_Å": {"Bi–Bi": 3.76}, "lowest_mixture_of_other_formulas": [{"formula": "NiBi2", "space_group": "Pnnm", "share_of_atoms": 0.6, "formation_energy_eV_per_atom": -0.003, "structure_is_by_analogy": true}, {"formula": "Ni", "share_of_atoms": 0.4}], "energy_above_that_mixture_meV_per_atom": 82}, "structure": {"cell": {"a": 4.003, "c": 6.837}, "sites": [["Ni", "1a", 0, 0, 0], ["Ni", "2d", "1/3", "2/3", 0.1036], ["Bi", "2d", "1/3", "2/3", 0.7172]], "relaxed_in": "r²SCAN+rVV10", "before_relaxation": {"source": "a calculated one from the Open Quantum Materials Database", "space_group": "P-3m1", "cell": {"a": 4.168, "c": 6.097}, "sites": [["Ni", "1a", 0, 0, 0], ["Ni", "2d", "1/3", "2/3", 0.1279], ["Bi", "2d", "1/3", "2/3", 0.7016]]}}, "notes_on_the_results": {"notes": ["DFT reaches this structure both by itself and after a learned potential has taken the relaxation's first steps. No distortion of lower symmetry was looked for, except any that an order of spins or orbitals brings, so the crystal may be unstable against one.", "The values with spin–orbit coupling rest on a further run, with no atom moved. All the others leave it out. In our tests on four compounds of Pb, formation energies lay 0.12 eV per atom below measured enthalpies on average without the coupling, and 0.03 below with it. The coupling's change in the states at the Fermi level is only rough, above all near a band's edge, since its tetrahedra aren't corrected for the bands' curvature.", "The strongest bonds, judged by their lengths, form layers, and the shortest contact between those is Bi–Bi at 3.76 Å.", "No lower state came from starting with parallel or opposed spins."]}, "run_times": {"relaxation_and_ground_state": ["The learned potential PET-OMat, first guess at the structure, which DFT may not use (5 atoms): 8 s on 4 vCPUs (AMD EPYC).", "r²SCAN+rVV10 single point, 14 runs: from 9 s (5 atoms, 450 k-points, light settings) to 33 s (10 atoms, 225 k-points, spin-polarised, light settings) on 4 vCPUs (Intel Xeon), summing to 4.0 min.", "r²SCAN+rVV10 single point, 3 runs (10 atoms, spin-polarised, light settings): from 17 s (288 k-points) to 33 s (250 k-points) on 16 vCPUs (Intel Xeon), summing to 71 s.", "r²SCAN+rVV10 relaxation, 4 runs (5 atoms): from 17 s (196 k-points, 6 steps) to 25 s (240 k-points, spin-polarised, 6 steps) on 4 vCPUs (Intel Xeon), summing to 92 s.", "r²SCAN+rVV10 relaxation (5 atoms, 1,125 k-points, 5 steps): 15 s on 16 vCPUs (Intel Xeon).", "r²SCAN+rVV10 single point with band energies (5 atoms, 576 k-points, bands at 274 k-points): 9 s on 16 vCPUs (Intel Xeon).", "r²SCAN+rVV10 single point with density of states (5 atoms, 243 k-points, 1,944-point k-mesh for the density of states): 19 s on 4 vCPUs (Intel Xeon).", "r²SCAN+rVV10+SOC single point with density of states (5 atoms, 243 k-points, 1,944-point k-mesh for the density of states): 16 s on 16 vCPUs (Intel Xeon).", "Together these used 54 vCPU-minutes."]}}